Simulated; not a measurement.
{"formula": "Th3Si2", "space_group": "P4/mbm", "property": "magnetic order and moments", "units": {"net spin moment": "μB per formula unit"}, "notes": ["A ground state's magnetic order is among collinear orders.", "A ground state's net spin moment is of the spins alone.", "A hybrid's magnetic order is among a few collinear orders from r²SCAN's search.", "The starting structure is a calculated one from the Materials Project, with 10 atoms in the primitive cell.", "Each ground state has the lowest of a few collinear magnetic orders, which needn't be the real crystal's.", "A method without structure_from relaxed the crystal itself. Its time sums all of its runs on this crystal, with any search of magnetic orders. A method with structure_from starts from that ground state, whose runs its time leaves out, and so does one with relaxed_again_from, which then relaxes the crystal by its own method. Runs on elements and free atoms, which many crystals share, are mostly left out too. Machines differ, so like runs' times can differ severalfold. K-points are counted before symmetry."], "calculated": {"the local density approximation": [{"method": "LDA", "program": "our DFT code", "values": {"magnetic order": "none", "net spin moment": 0.0}, "vCPU_hours": 0.13, "longest_run": "Our DFT code, LDA single point (10 atoms, 160 k-points, spin-polarised, light settings): 15 s on 4 vCPUs (Intel Xeon)"}], "GGAs": [{"method": "AM05", "program": "VASP 6.6.1", "values": {"magnetic order": "none", "net spin moment": 0.0}}, {"method": "BLYP", "program": "our DFT code", "values": {"magnetic order": "none", "net spin moment": 0.0}, "vCPU_hours": 0.21, "longest_run": "Our DFT code, BLYP single point (20 atoms, 64 k-points, spin-polarised, light settings): 31 s on 4 vCPUs (AMD EPYC)"}, {"method": "PBE", "program": "VASP 6.6.1", "values": {"magnetic order": "none", "net spin moment": 0.0}}, {"method": "PBE", "program": "our DFT code", "values": {"magnetic order": "none", "net spin moment": 0.0}, "vCPU_hours": 0.56, "longest_run": "Our DFT code, PBE single point (20 atoms, 80 k-points, spin-polarised, light settings): 87 s on 16 vCPUs (Intel Xeon)"}, {"method": "PBEsol", "program": "our DFT code", "values": {"magnetic order": "none", "net spin moment": 0.0}, "vCPU_hours": 0.26, "longest_run": "Our DFT code, PBEsol single point (20 atoms, 96 k-points, spin-polarised, light settings): 21 s on 4 vCPUs (AMD EPYC)"}, {"method": "PBEsol", "program": "VASP 6.6.1", "values": {"magnetic order": "none", "net spin moment": 0.0}}, {"method": "revPBE", "program": "our DFT code", "values": {"magnetic order": "none", "net spin moment": 0.0}, "vCPU_hours": 0.47, "longest_run": "Our DFT code, revPBE single point (20 atoms, 80 k-points, spin-polarised, light settings): 60 s on 16 vCPUs (Intel Xeon)"}, {"method": "RPBE", "program": "our DFT code", "values": {"magnetic order": "none", "net spin moment": 0.0}, "vCPU_hours": 0.48, "longest_run": "Our DFT code, RPBE single point (20 atoms, 80 k-points, spin-polarised, light settings): 62 s on 16 vCPUs (Intel Xeon)"}], "GGAs with dispersion forces": [{"method": "BEEF-vdW", "program": "VASP 6.6.1", "values": {"magnetic order": "none", "net spin moment": 0.0}}, {"method": "optB86b-vdW", "program": "VASP 6.6.1", "values": {"magnetic order": "none", "net spin moment": 0.0}}, {"method": "optB88-vdW", "program": "VASP 6.6.1", "values": {"magnetic order": "none", "net spin moment": 0.0}}, {"method": "rev-vdW-DF2", "program": "VASP 6.6.1", "values": {"magnetic order": "none", "net spin moment": 0.0}}, {"method": "rVV10", "program": "VASP 6.6.1", "values": {"magnetic order": "none", "net spin moment": 0.0}}, {"method": "vdW-DF-cx", "program": "VASP 6.6.1", "values": {"magnetic order": "none", "net spin moment": 0.0}}, {"method": "vdW-DF2", "program": "VASP 6.6.1", "values": {"magnetic order": "none", "net spin moment": 0.0}}, {"method": "vdW-DF3-opt2", "program": "VASP 6.6.1", "values": {"magnetic order": "none", "net spin moment": 0.0}}], "meta-GGAs": [{"method": "LAK", "program": "VASP 6.6.1", "qualified_as": {"net spin moment": "in its own antiferromagnetic order"}, "values": {"magnetic order": "antiferromagnetic", "net spin moment": 0.0}}, {"method": "MS2", "program": "VASP 6.6.1", "values": {"magnetic order": "none", "net spin moment": 0.0}}, {"method": "OFR2", "program": "VASP 6.6.1", "values": {"magnetic order": "none", "net spin moment": 0.0}}, {"method": "revTPSS", "program": "VASP 6.6.1", "values": {"magnetic order": "none", "net spin moment": 0.0}}, {"method": "r²SCAN", "program": "our DFT code", "values": {"magnetic order": "none", "net spin moment": 0.0}, "vCPU_hours": 0.49, "longest_run": "Our DFT code, r²SCAN single point (10 atoms, 160 k-points, spin-polarised, light settings): 60 s on 4 vCPUs (AMD EPYC 7R43)"}, {"method": "r²SCAN", "program": "VASP 6.6.1", "values": {"magnetic order": "none", "net spin moment": 0.0}}, {"method": "r²SCAN+D4", "program": "our DFT code", "values": {"magnetic order": "none", "net spin moment": 0.0}, "vCPU_hours": 0.74, "longest_run": "Our DFT code, r²SCAN+D4 single point (20 atoms, 96 k-points, spin-polarised, light settings): 78 s on 16 vCPUs (Intel Xeon)"}, {"method": "r²SCAN+rVV10", "program": "our DFT code", "values": {"magnetic order": "none", "net spin moment": 0.0}, "vCPU_hours": 0.72, "longest_run": "Our DFT code, r²SCAN+rVV10 single point with density of states (10 atoms, 108 k-points, 864-point k-mesh for the density of states): 48 s on 16 vCPUs (Intel Xeon)"}, {"method": "r²SCAN-L", "program": "VASP 6.6.1", "values": {"magnetic order": "none", "net spin moment": 0.0}}, {"method": "SCAN", "program": "VASP 6.6.1", "values": {"magnetic order": "none", "net spin moment": 0.0}}], "hybrid functionals": [{"method": "B3LYP", "program": "our DFT code", "values": {"magnetic order": "none", "net spin moment": 0.0}, "vCPU_hours": 1.3, "longest_run": "Our DFT code, B3LYP relaxation (10 atoms, 54 k-points, 6 steps): 3.3 min on 16 vCPUs (AMD EPYC)"}, {"method": "HSE06", "program": "our DFT code", "values": {"magnetic order": "none", "net spin moment": 0.0}, "vCPU_hours": 3.7, "longest_run": "Our DFT code, HSE06 relaxation (10 atoms, 54 k-points, 5 steps): 12 min on 16 vCPUs (Intel Xeon)"}, {"method": "HSE06", "program": "VASP 6.6.1", "values": {"magnetic order": "none", "net spin moment": 0.0}}, {"method": "HSE06+D3", "program": "our DFT code", "values": {"magnetic order": "none", "net spin moment": 0.0}, "vCPU_hours": 1.6, "longest_run": "Our DFT code, HSE06+D3 relaxation (10 atoms, 54 k-points, 6 steps): 4.2 min on 16 vCPUs (Intel Xeon)"}, {"method": "HSEsol", "program": "our DFT code", "values": {"magnetic order": "none", "net spin moment": 0.0}, "vCPU_hours": 1.8, "longest_run": "Our DFT code, HSEsol relaxation (10 atoms, 54 k-points, 5 steps): 5.0 min on 16 vCPUs (Intel Xeon)"}, {"method": "PBE0", "program": "our DFT code", "values": {"magnetic order": "none", "net spin moment": 0.0}, "vCPU_hours": 1.8, "longest_run": "Our DFT code, PBE0 relaxation (10 atoms, 54 k-points, 5 steps): 4.9 min on 16 vCPUs (Intel Xeon)"}, {"method": "r²SCAN0", "program": "our DFT code", "values": {"magnetic order": "none", "net spin moment": 0.0}, "vCPU_hours": 2.8, "longest_run": "Our DFT code, r²SCAN0 relaxation (10 atoms, 54 k-points, 5 steps): 8.7 min on 16 vCPUs (AMD EPYC)"}, {"method": "r²SCANh", "program": "our DFT code", "values": {"magnetic order": "none", "net spin moment": 0.0}, "vCPU_hours": 1.4, "longest_run": "Our DFT code, r²SCANh relaxation (10 atoms, 54 k-points, 4 steps): 3.5 min on 16 vCPUs (Intel Xeon)"}]}, "without_a_value": [{"methods": ["revPBE+D3 in our DFT code"]}, {"methods": ["r²SCAN+D3 in our DFT code"]}, {"methods": ["r²SCAN in ABINIT"], "why": "Our set-up doesn't run it."}, {"methods": ["PBE+D3 in our DFT code"]}]}